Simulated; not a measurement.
{"formula": "YMg4Rh2", "space_group": "P4_2/mnm", "property": "Bader charges", "method": {"name": "r²SCAN, with Bader's analysis of the density", "program": "our DFT code", "known_error": "In our tests on over 100 crystals, our DFT code's and VASP's mean charges of an element differed by 0.01 e in the median, and by about 0.3 e at most, in perchlorates, where our DFT code's match a calculation with all the electrons."}, "notes": ["A Bader charge is not an oxidation state: in a salt it's usually smaller, and in an alloy it also counts how the atoms share the space.", "Our own script averages the atoms' charges, and gives any maximum of the density on a bond between two like atoms of a non-metal or metalloid to those atoms.", "Electrons between the atoms, as in an electride, count as an atom's unless the density has a maximum there."], "values": {"mean_charges_e": {"Y": 1.68, "Mg": 1.41, "Rh": -3.66}, "mean_basin_volumes_Å3": {"Y": 17.9, "Mg": 7.2, "Rh": 45.2}}, "structure": {"cell": {"a": 7.885, "c": 4.414}, "sites": [["Y", "2a", 0, 0, 0], ["Mg", "8i", 0.1654, 0.5863, 0], ["Rh", "4f", 0.2609, 0.2609, 0]], "relaxed_in": "r²SCAN", "starting_structure": "a calculated one from the Alexandria database"}, "ground_state": {"method": "r²SCAN", "program": "our DFT code", "energy_above_hull_meV_per_atom": 88, "magnetic_order": "none"}, "run_times": {"this_property": ["Our DFT code, r²SCAN single point with Bader charges (14 atoms, 350 k-points): 49 s on 4 vCPUs (AMD EPYC)."]}}